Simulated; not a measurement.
{"material": "P2₁/c MoO₂(10-1) on Cmcm YGe(010)", "family": "joints between two conductors", "design": {"substrate": "YGe", "film": "MoO2", "fit": 1}, "method": "One abrupt interface between two stoichiometric slabs in vacuum, at 0 K, with the film strained to the substrate. Indices are on the axes of each space group's standard setting. Each crystal was relaxed beforehand in r²SCAN+rVV10 in VASP. The learned potential PET-MAD ranked its faces and endings, and with D3 chose the arrangement, and but for magnetic metals and some other magnets set the film's thinning and inner displacements and each slab's far face, which DFT holds as they are. r²SCAN+rVV10 in our DFT code (PAW, 480 eV, dipole correction) relaxed up to 6 Å on each side of the interface, and the same atoms of each slab alone, for up to three pairs of endings. The values are those of the pair with the highest work of separation less the cost of its two cuts, which is the potential's less what the bare slabs gain in DFT.", "check_against_measurements": {"summary": "The works were compared with published values for 30 pairs. The 6 pairs of solid elements, whose values rest on estimated surface energies, were 0.27 J/m² off (root mean square), but the 24 of a metal on a carbide, nitride or boride, mostly measured as liquid drops and then raised by 28% (the median by which the solid metals' calculated surface energies exceed their liquids' measured surface tensions), were 1.3 J/m² too high on average, and their differences hardly beat predicting none (1.15 against 1.26 J/m²). The work functions of 41 faces, nearly all of elements, were 0.31 eV off, and 0.11 eV too low on average. Works between other compounds, and the distance, are unchecked. About a fifth of the library was added after this comparison: most of its magnets, ordered alloys and semimetals, every crystal of over 24 atoms, and those with Pr, Nd or a noble gas.", "properties": {"work of separation": {"bar": "missed, with an error in a change of 1.18 J/m², against a bar of 0.45 and 1.44 for predicting no change", "least_change_taken_as_resolved": "1.45 J/m²"}, "contact potential": {"bar": "missed, with an error in a change of 0.41 eV, against a bar of 0.30 and 0.82 for predicting no change", "least_change_taken_as_resolved": "0.45 eV"}}}, "warnings": ["MoO₂ is taken to have no magnetic order, and so has no spin here, whether or not r²SCAN would give it a moment.", "Nothing tests how far the two crystals would react in time, or whether this interface could be grown. Other faces, endings or oxygen contents can give very different values."], "caution": "Some of these results are doubtful; see the notes after them.", "substrate": {"formula": "YGe", "space_group": "Cmcm", "lattice_lengths_A": [4.276, 10.685, 3.942], "face": "(010)", "cells_in_the_ending": 1, "outer_planes_before_relaxing": "Y, Ge at 0.6 Å, Ge at 2.4 Å, Y at 3.0 Å", "on_the_relaxed_bare_face": "each element's outermost atom lies at a depth of 0.0 Å for Y and 0.4 Å for Ge", "bare_work_function_eV": 2.6}, "film": {"formula": "MoO2", "space_group": "P2_1/c", "lattice_lengths_A": [5.534, 4.865, 5.636], "face": "(10-1)", "cells_in_the_ending": 1, "outer_planes_before_relaxing": "O₂, Mo₂ at 1.1 Å, O₂ at 2.2 Å, O₂ at 2.5 Å (the cut goes through a plane of O₃, and leaves it partly filled, with O₂)", "on_the_relaxed_bare_face": "each element's outermost atom lies at a depth of 0.0 Å for O and 1.3 Å for Mo", "note": "The lattice lengths are the unstrained crystal's, and the bare levels the strained film's.", "bare_work_function_eV": 6.21}, "fit": "4 cells of MoO₂(10-1) on 6 of YGe(010), with [010] along [201], in 101.2 Å² and 192 atoms; the film is strained by −2.3% and −4.5% in the plane and +4.1% along its normal", "values": {"work_of_separation_J_per_m2": 2.2, "shortest_distance_across_A": 2.11, "contact_potential_eV": 3.61}, "standard_errors": {}, "definitions": {"work_of_separation_J_per_m2": "The energy to part the interface into two relaxed slabs, with the film still strained.", "shortest_distance_across_A": "The shortest distance between an atom of the substrate and one of the film.", "contact_potential_eV": "The film's work function less the substrate's, on the bare faces that join."}, "search": ["the learned potential PET-MAD, with D3's dispersion, relaxed 32 placings of 2 pairs of endings, and has a work of separation of 2.08 J/m² for this one", "YGe ends, before relaxing and in one cell of its face, in Y, Ge at 0.6 Å, Ge at 2.4 Å, Y at 3.0 Å", "MoO₂ ends, before relaxing and in one cell of its face, in O₂, Mo₂ at 1.1 Å, O₂ at 2.2 Å, O₂ at 2.5 Å (the cut goes through a plane of O₃, and leaves it partly filled, with O₂)"], "other_endings": ["in the same DFT with YGe ending in Ge, Y at 0.6 Å, Y at 3.0 Å, which ranks 0.29 J/m² behind: contact potential +1.81 eV and work of separation 1.93 J/m², with a bare work function of 4.40 eV for YGe and O–Ge nearest across (its joined cell's furthest atom, of Ge, moved 2.63 Å; less sure, for a rearranged joined cell)"], "bonding": "shortest distance across 2.11 Å (O–Y, the film's atom first); contacts within 1.17 times their covalent radii and 0.7 Å of both atoms' shortest: O–Y 9.9 per nm² at 2.11–2.43 Å", "structure": {"cell_A": [[3.942, 8.553, 0.0], [-7.884, 8.553, 0.0], [0.0, 0.0, 43.2]], "symbols": "Y Ge Ge Y Y Ge Ge Y Y Ge Ge Y Y Ge Ge Y Y Ge Ge Y Y Ge Ge Y Y Ge Ge Y Y Ge Ge Y Y Ge Ge Y Y Ge Ge Y Y Ge Ge Y Y Ge Ge Y Y Ge Ge Y Y Ge Ge Y Y Ge Ge Y Y Ge Ge Y Y Ge Ge Y Y Ge Ge Y O O Mo Mo O O O O Mo Mo O O O O Mo Mo O O O O Mo Mo O O O O Mo Mo O O O O Mo Mo O O O O Mo Mo O O O O Mo Mo O O O O Mo Mo O O O O Mo Mo O O O O Mo Mo O O O O Mo Mo O O O O Mo Mo O O O O Mo Mo O O O O Mo Mo O O O O Mo Mo O O O O Mo Mo O O O O Mo Mo O O O O Mo Mo O O O O Mo Mo O O", "substrate_atoms": 72, "positions_from_the_learned_potential_A": [[-2.96, 4.28, 7.48], [-0.99, 6.42, 7.91], [-2.96, 6.42, 9.77], [-0.99, 4.28, 10.35], [-2.96, 6.41, 12.73], [-0.99, 8.55, 13.3], [-2.96, 4.28, 15.11], [-0.99, 6.41, 15.69], [-2.95, 8.55, 18.07], [-0.99, 6.41, 18.62], [-2.89, 6.32, 20.28], [-1.07, 3.91, 21.49], [-2.96, 8.56, 7.48], [-0.99, 10.7, 7.91], [-2.96, 10.69, 9.77], [-0.99, 8.55, 10.35], [-2.96, 10.69, 12.73], [-0.99, 12.83, 13.3], [-2.96, 8.55, 15.11], [-0.99, 10.69, 15.69], [-2.95, 12.87, 18.07], [-1.0, 10.69, 18.61], [-2.94, 10.78, 20.35], [-1.17, 8.52, 21.25], [-2.96, 12.83, 7.48], [-4.94, 6.42, 7.91], [-2.96, 14.97, 9.77], [-0.99, 12.83, 10.35], [-2.96, 14.97, 12.73], [-4.93, 8.55, 13.3], [-2.96, 12.83, 15.11], [-4.93, 6.41, 15.69], [-6.91, 8.56, 18.09], [-4.92, 6.43, 18.64], [-2.91, 15.04, 20.37], [-0.92, 12.9, 21.21], [-6.91, 8.56, 7.48], [-4.94, 10.7, 7.91], [0.98, 2.14, 9.77], [-4.93, 8.55, 10.35], [0.99, 2.14, 12.73], [-4.93, 12.83, 13.3], [-6.9, 8.55, 15.11], [-4.93, 10.69, 15.69], [0.96, 4.29, 18.09], [-4.91, 10.72, 18.58], [-6.81, 10.69, 20.25], [-4.85, 8.64, 21.16], [0.98, 4.28, 7.48], [2.95, 6.42, 7.91], [0.98, 6.42, 9.77], [-4.93, 12.83, 10.35], [0.99, 6.41, 12.73], [2.96, 8.55, 13.3], [0.99, 4.28, 15.11], [2.96, 6.41, 15.69], [0.97, 8.52, 18.12], [2.94, 6.42, 18.71], [0.77, 6.32, 20.51], [-4.92, 12.89, 21.1], [0.98, 8.56, 7.48], [-0.99, 2.14, 7.91], [0.98, 10.69, 9.77], [2.95, 8.55, 10.35], [0.99, 10.69, 12.73], [-0.99, 4.28, 13.3], [0.99, 8.55, 15.11], [-0.99, 2.14, 15.69], [-2.95, 4.25, 18.08], [-1.0, 2.14, 18.67], [0.88, 10.59, 20.32], [2.87, 8.51, 21.43], [-3.53, 8.32, 35.72], [-6.04, 9.14, 35.54], [-2.28, 7.94, 34.36], [-4.63, 8.92, 34.27], [-5.45, 10.55, 33.5], [-2.95, 9.52, 33.4], [-2.74, 6.79, 32.98], [-5.19, 7.78, 32.89], [-5.02, 11.68, 31.87], [-4.27, 6.29, 31.78], [-4.09, 10.18, 30.89], [-1.62, 9.02, 30.75], [-6.32, 8.51, 30.46], [-3.78, 7.49, 30.33], [-4.73, 9.03, 29.39], [-6.98, 9.94, 29.26], [-2.99, 9.36, 28.37], [-5.39, 10.47, 28.21], [-5.14, 7.81, 27.92], [-2.66, 6.67, 27.75], [-2.51, 10.55, 26.92], [-6.68, 7.29, 26.79], [-1.61, 9.06, 25.81], [-4.02, 10.05, 25.69], [-3.8, 7.31, 25.34], [-6.2, 8.51, 25.29], [-2.14, 7.96, 24.41], [-4.44, 8.83, 24.36], [-5.7, 9.62, 22.98], [-3.19, 8.43, 22.76], [-1.56, 12.6, 35.72], [-4.07, 13.42, 35.54], [-0.31, 12.21, 34.36], [-2.66, 13.2, 34.27], [-3.48, 14.82, 33.5], [-0.98, 13.8, 33.4], [-0.77, 11.06, 32.98], [-3.22, 12.06, 32.89], [-3.05, 15.95, 31.87], [-2.3, 10.56, 31.78], [-2.12, 14.45, 30.89], [-3.59, 4.74, 30.75], [-4.34, 12.78, 30.46], [-1.81, 11.77, 30.33], [-2.76, 13.3, 29.39], [-5.01, 14.21, 29.26], [-1.02, 13.63, 28.37], [-3.4, 14.75, 28.23], [-3.2, 12.1, 27.93], [-0.71, 10.94, 27.77], [-4.48, 6.26, 26.9], [-4.72, 11.57, 26.79], [-3.55, 4.8, 25.79], [-2.06, 14.3, 25.7], [-1.84, 11.63, 25.37], [-4.25, 12.72, 25.25], [-0.24, 12.27, 24.39], [-2.51, 13.1, 24.31], [-4.01, 13.59, 22.93], [-0.95, 13.76, 23.15], [-0.57, 1.91, 35.72], [0.86, 11.28, 35.54], [0.68, 1.52, 34.36], [-1.67, 2.5, 34.27], [-2.49, 4.13, 33.5], [0.01, 3.11, 33.4], [-7.67, 8.93, 32.98], [1.71, 9.92, 32.89], [-2.06, 5.26, 31.87], [2.63, 8.42, 31.78], [-1.13, 3.76, 30.89], [-6.55, 11.16, 30.75], [0.58, 10.64, 30.46], [-0.82, 1.07, 30.33], [-1.77, 2.61, 29.39], [-0.08, 12.07, 29.26], [-0.02, 2.94, 28.34], [-2.41, 4.07, 28.2], [1.75, 9.97, 27.88], [-7.62, 8.8, 27.78], [0.46, 4.14, 26.86], [0.22, 9.43, 26.77], [-6.52, 11.19, 25.71], [-1.06, 3.63, 25.65], [3.08, 9.45, 25.27], [0.65, 10.63, 25.16], [-7.14, 10.03, 24.35], [-1.52, 2.47, 24.29], [-2.6, 3.71, 23.07], [-0.54, 1.8, 22.66], [1.4, 6.18, 35.72], [-1.11, 7.0, 35.54], [2.65, 5.8, 34.36], [0.3, 6.78, 34.27], [-0.52, 8.41, 33.5], [1.98, 7.38, 33.4], [-5.7, 13.2, 32.98], [-0.26, 5.65, 32.89], [-0.09, 9.54, 31.87], [0.66, 4.15, 31.78], [0.84, 8.04, 30.89], [-4.57, 15.43, 30.75], [-1.39, 6.37, 30.46], [1.15, 5.35, 30.33], [0.2, 6.89, 29.39], [-2.05, 7.8, 29.26], [1.94, 7.22, 28.37], [-0.44, 8.34, 28.22], [-0.21, 5.7, 27.89], [-5.64, 13.08, 27.78], [2.41, 8.39, 26.9], [-1.74, 5.18, 26.75], [-4.52, 15.46, 25.83], [0.9, 7.87, 25.68], [1.18, 5.23, 25.29], [-1.26, 6.33, 25.08], [-5.1, 14.36, 24.4], [0.6, 6.78, 24.18], [-0.5, 8.26, 23.26], [2.32, 7.36, 23.16]], "relaxed_positions_A": [[-2.96, 4.28, 7.48], [-0.99, 6.42, 7.91], [-2.96, 6.42, 9.77], [-0.99, 4.28, 10.35], [-2.96, 6.41, 12.73], [-0.99, 8.55, 13.3], [-2.96, 4.28, 15.11], [-0.99, 6.41, 15.69], [-2.95, 8.56, 18.07], [-1.0, 6.4, 18.67], [-2.92, 6.35, 20.34], [-1.13, 3.87, 21.55], [-2.96, 8.56, 7.48], [-0.99, 10.7, 7.91], [-2.96, 10.69, 9.77], [-0.99, 8.55, 10.35], [-2.96, 10.69, 12.73], [-0.99, 12.83, 13.3], [-2.96, 8.55, 15.11], [-0.99, 10.69, 15.69], [-2.96, 12.87, 18.04], [-1.0, 10.69, 18.61], [-2.97, 10.79, 20.34], [-1.22, 8.56, 21.36], [-2.96, 12.83, 7.48], [-4.94, 6.42, 7.91], [-2.96, 14.97, 9.77], [-0.99, 12.83, 10.35], [-2.96, 14.97, 12.73], [-4.93, 8.55, 13.3], [-2.96, 12.83, 15.11], [-4.93, 6.41, 15.69], [-6.93, 8.57, 18.08], [-4.92, 6.44, 18.63], [-2.93, 15.04, 20.34], [-0.95, 12.9, 21.08], [-6.91, 8.56, 7.48], [-4.94, 10.7, 7.91], [0.98, 2.14, 9.77], [-4.93, 8.55, 10.35], [0.99, 2.14, 12.73], [-4.93, 12.83, 13.3], [-6.9, 8.55, 15.11], [-4.93, 10.69, 15.69], [0.94, 4.28, 18.09], [-4.93, 10.73, 18.58], [-6.8, 10.7, 20.29], [-4.86, 8.64, 21.17], [0.98, 4.28, 7.48], [2.95, 6.42, 7.91], [0.98, 6.42, 9.77], [-4.93, 12.83, 10.35], [0.99, 6.41, 12.73], [2.96, 8.55, 13.3], [0.99, 4.28, 15.11], [2.96, 6.41, 15.69], [0.97, 8.51, 18.14], [2.95, 6.42, 18.67], [0.78, 6.29, 20.52], [-4.92, 12.9, 21.11], [0.98, 8.56, 7.48], [-0.99, 2.14, 7.91], [0.98, 10.69, 9.77], [2.95, 8.55, 10.35], [0.99, 10.69, 12.73], [-0.99, 4.28, 13.3], [0.99, 8.55, 15.11], [-0.99, 2.14, 15.69], [-2.94, 4.25, 18.08], [-1.01, 2.12, 18.71], [0.84, 10.57, 20.37], [2.86, 8.43, 21.49], [-3.68, 8.18, 35.78], [-6.19, 9.0, 35.59], [-2.43, 7.8, 34.41], [-4.78, 8.78, 34.32], [-5.6, 10.41, 33.55], [-3.1, 9.38, 33.45], [-2.89, 6.65, 33.03], [-5.34, 7.65, 32.94], [-5.17, 11.54, 31.93], [-4.42, 6.15, 31.83], [-4.24, 10.04, 30.95], [-1.77, 8.88, 30.8], [-6.47, 8.37, 30.52], [-3.93, 7.35, 30.38], [-4.88, 8.89, 29.45], [-7.13, 9.8, 29.32], [-3.16, 9.2, 28.41], [-5.53, 10.32, 28.26], [-5.3, 7.65, 28.02], [-2.8, 6.49, 27.84], [-2.66, 10.42, 26.94], [-6.81, 7.16, 26.85], [-1.74, 8.93, 25.84], [-4.15, 9.93, 25.7], [-3.91, 7.28, 25.54], [-6.32, 8.39, 25.41], [-2.31, 7.83, 24.42], [-4.59, 8.67, 24.39], [-5.98, 9.07, 22.99], [-3.18, 8.67, 22.81], [-1.71, 12.46, 35.78], [-4.22, 13.28, 35.59], [-0.46, 12.07, 34.41], [-2.81, 13.06, 34.32], [-3.63, 14.69, 33.55], [-1.13, 13.66, 33.45], [-0.92, 10.93, 33.03], [-3.37, 11.92, 32.94], [-3.2, 15.82, 31.93], [-2.45, 10.42, 31.83], [-2.27, 14.31, 30.95], [-3.74, 4.6, 30.8], [-4.5, 12.64, 30.52], [-1.96, 11.63, 30.38], [-2.91, 13.17, 29.45], [-5.16, 14.07, 29.32], [-1.18, 13.47, 28.41], [-3.56, 14.6, 28.26], [-3.35, 11.94, 27.99], [-0.86, 10.77, 27.85], [-4.61, 6.13, 26.95], [-4.87, 11.42, 26.81], [-3.69, 4.67, 25.83], [-2.19, 14.2, 25.73], [-1.94, 11.54, 25.49], [-4.37, 12.62, 25.33], [-0.35, 12.12, 24.42], [-2.61, 12.97, 24.37], [-4.08, 13.53, 23.0], [-1.12, 13.44, 23.11], [-0.73, 1.77, 35.78], [0.7, 11.14, 35.59], [0.53, 1.38, 34.41], [-1.82, 2.37, 34.32], [-2.65, 4.0, 33.55], [-0.14, 2.97, 33.45], [-7.82, 8.79, 33.03], [1.56, 9.78, 32.94], [-2.22, 5.12, 31.93], [2.48, 8.29, 31.83], [-1.28, 3.62, 30.95], [-6.7, 11.02, 30.8], [0.43, 10.51, 30.52], [-0.97, 0.94, 30.38], [-1.93, 2.48, 29.45], [-0.23, 11.94, 29.32], [-0.19, 2.79, 28.38], [-2.56, 3.93, 28.25], [1.58, 9.81, 27.98], [-7.75, 8.62, 27.88], [0.33, 4.0, 26.88], [0.08, 9.3, 26.8], [-6.65, 11.05, 25.81], [-1.21, 3.5, 25.71], [2.99, 9.41, 25.52], [0.56, 10.5, 25.27], [-7.28, 9.85, 24.37], [-1.61, 2.29, 24.33], [-2.61, 3.64, 23.19], [-0.61, 1.82, 22.65], [1.25, 6.04, 35.78], [-1.27, 6.86, 35.59], [2.5, 5.66, 34.41], [0.15, 6.64, 34.32], [-0.67, 8.27, 33.55], [1.83, 7.25, 33.45], [-5.85, 13.06, 33.03], [-0.41, 5.51, 32.94], [-0.24, 9.4, 31.93], [0.51, 4.01, 31.83], [0.69, 7.9, 30.95], [-4.73, 15.29, 30.8], [-1.54, 6.23, 30.52], [1.0, 5.21, 30.38], [0.05, 6.75, 29.45], [-2.2, 7.66, 29.32], [1.78, 7.07, 28.42], [-0.6, 8.2, 28.26], [-0.36, 5.54, 27.95], [-5.79, 12.91, 27.83], [2.29, 8.29, 26.94], [-1.86, 5.04, 26.78], [-4.66, 15.36, 25.89], [0.77, 7.75, 25.76], [1.03, 5.11, 25.34], [-1.4, 6.22, 25.14], [-5.22, 14.25, 24.46], [0.5, 6.66, 24.22], [-0.6, 8.12, 23.35], [2.2, 7.34, 23.25]], "largest_force_eV_per_A": 0.066}, "notes_on_the_results": {"warnings": ["The joined cell has rearranged, moving an atom of O in MoO₂ by 1.3 Å, and another search could end elsewhere."]}, "run_times": ["structure search with the learned potential PET-MAD and D3 (192 atoms): 468 s on 16 vCPUs (AMD EPYC).", "r²SCAN+rVV10 relaxation of a slab in our DFT code, 4 runs (72 to 192 atoms): 52 to 1,683 s each on 16 vCPUs (AMD EPYC).", "r²SCAN+rVV10 single point of a slab in our DFT code, 2 runs (192 atoms): 241 to 413 s each on 60 vCPUs (AMD EPYC, Intel Xeon).", "r²SCAN+rVV10 relaxation of a slab in our DFT code (72 atoms): 246 s on 16 vCPUs (AMD EPYC).", "r²SCAN+rVV10 single point of a slab in our DFT code (72 atoms): 272 s on 16 vCPUs (AMD EPYC).", "r²SCAN+rVV10 single point of a slab in our DFT code, 2 runs (72 to 120 atoms): 114 to 179 s each on 16 vCPUs (AMD EPYC, Intel Xeon)."]}